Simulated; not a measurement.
{"formula": "CaMg4Ag", "space_group": "Pmma", "property": "surface energy and work function", "of": {"face": "(1 0 0)", "termination": "half a plane of Mg, with Mg at 0.52 Å and CaMgAg at 2.20 Å beneath it as cut"}, "method": {"name": "r²SCAN on a slab", "program": "dft", "known_error": "In our r²SCAN tests, work functions were 0.2 eV too low on average and up to 0.7 (37 faces of 16 crystals), and five elements' mean surface energies within 21% of measurement; compounds' are untested."}, "notes": ["The surface stress is rough: in our test on one face of a metal, it went from 0.8 to 1.9 N/m with the mesh and the thickness.", "The cut leaves half of one plane on each side, and a face that ends in a whole plane can have very different values.", "The cut breaks 21.0 Mg–Mg (3.11 to 3.35 Å), 15.0 Ca–Mg (3.56 to 3.76 Å) and 3.0 Mg–Ag (2.71 Å) bonds per nm², for the two new faces together.", "The slab is bare and stoichiometric. A learned potential (PET-OMat) chose its cut and starting positions, from which r²SCAN relaxed it. A reconstruction may have been missed, and no other thickness was tried."], "structure": {"cell": {"a": 8.807, "b": 4.337, "c": 7.694}, "sites": [["Ca", "2e", 0.25, 0, 0.3966], ["Mg", "2a", 0, 0, 0], ["Mg", "2f", 0.25, 0.5, 0.0485], ["Mg", "4j", 0.0594, 0.5, 0.6974], ["Ag", "2e", 0.25, 0, 0.7954]], "relaxed_in": "r²SCAN", "starting_structure": "a calculated one from the Alexandria database", "slab": {"atoms": 48, "thickness_A": 17.6, "surface_cell": {"a": 4.34, "b": 15.39, "gamma": 90.0}}}, "values": {"surface_energy_J_per_m2": 0.85, "work_function_eV": 3.33, "tensile_surface_stress_averaged_over_directions_N_per_m": 0.3, "outer_atoms_move_out_from_slab_middle_A": {"Mg": -0.12}}, "ground_state": {"method": "r²SCAN", "program": "dft", "energy_above_hull_meV_per_atom": 18, "magnetic_order": "none"}, "notes_on_the_results": {"notes": ["Another cut of this face gives 0.84 J/m², as the mean of its two sides."]}, "run_times": {"this_property": ["The learned potential PET-OMat, first guess at the structure, which DFT may not use (12 atoms): 8 s on 4 vCPUs (AMD EPYC).", "The learned potential PET-OMat, screening and relaxations of candidate slabs, 3 runs (at most 112 atoms): from 34 s (1 face) to 3.2 min (13 faces) on 16 vCPUs (AMD EPYC), summing to 4.7 min.", "r²SCAN relaxation in a fixed cell, 6 runs (cell with vacuum): from 43 s (24 atoms, 45 k-points, 4 steps) to 2.9 min (48 atoms, 27 k-points, 4 steps) on 16 vCPUs, summing to 8.1 min.", "r²SCAN single point, 11 runs: from 24 s (12 atoms, 832 k-points) to 3.6 min (48 atoms, 52 k-points, cell with vacuum) on 16 vCPUs (Intel Xeon), summing to 15 min.", "Together these used 7.5 vCPU-hours.", "These runs were for 6 cuts of its faces together."]}}